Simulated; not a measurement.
{"material": "A free film of monoclinic (P2₁/c) HfO2 with (111) faces, 5 layers of cations thick, in a 2×1 cell, at its crystal's own lattice, bare", "series": ["A free film of monoclinic (P2₁/c) HfO2 with (111) faces, 5 layers of cations thick, at its crystal's own lattice, bare. What changes is the cell, in which a larger one allows more reconstructions.", "A free film of a compound in the phase monoclinic (P2₁/c) with (111) faces, 5 layers of cations thick, in a 2×1 cell, at its crystal's own lattice, bare. What changes is the compound."], "method": "Plane-wave PAW DFT in VASP 6.6.1, with static nuclei and a 600 eV cutoff, on a neutral periodic film of Hf40O80 with 14 Å of vacuum and a dipole correction. It was cut from the crystal's r²SCAN+rVV10 structure (indexed on a cell of 5.087, 5.183 and 5.249 Å at 90.0°, 99.3° and 90.0°), with a face of 14.524 × 7.377 Å at 114.9°. Energies are on a 1×1 k-mesh that is shifted off Γ. Levels are on a 1×2 one with Γ, which can miss a band's edge, and so are HSE06's energies, as differences from r²SCAN+rVV10's. One-shot HSE06 is HSE06's energy and levels on r²SCAN+rVV10's orbitals, without self-consistency. There is no vibrational energy, substrate or electrode. The learned potential PET-MAD, with an electrostatic term of ours, relaxed 437 arrangements of a face on 1 cut between the layers of cations, with the inside held, and then 14 whole films. With its steps, r²SCAN+rVV10 relaxed 1 structure. No larger cell was searched, and no other phase unless the film fell into it. Every atom was free, with no symmetry. The other functionals' values are single points on that structure and on its crystal's. By our own marks, a film keeps its phase if at most a twentieth of its middle layers' bonds break, as few are new, and as vectors they lie within 0.42 Å of the crystal's on average. A bond that moves by over 1.2 Å counts as broken.", "known_errors": ["r²SCAN+rVV10's bare surface energies, as means over Wulff shapes, against 17 measured on oxides, nearly all by calorimetry on powders: 28% off on average (our mark is 25%), and 7 are too large in size; the changes between them are 79% off (mark 50%), and 37 of 49 go the right way. This missed our marks. The measurements disagree too: monoclinic ZrO2 has 3.45 J/m² by its heat of solution (Radha et al., 2009), and 1.93 by that of adsorbing water (Drazin and Castro, 2015).", "r²SCAN+rVV10's shifts of the outer atoms, against 18 from diffraction on TiO2, Al2O3, MgO and ZnO: 64% off on average (our mark is 40%), and 12 are too large in size; 16 of 18 have the right sign. This missed our marks.", "The crystals' ionisation energies in HSE06, one-shot or self-consistent, against 9 from photoemission on oxides and GaN: 7% off on average (our mark is 10%), and 3 are too large in size; the changes between them are 71% off (mark 50%), and 24 of 27 go the right way. This missed our marks.", "A search with twice the effort, from another seed, found a lower form, by over 0.02 J/m², in 0 of 40 bare films that keep their phase. The largest gain was 0.00 J/m², or 0% of their mean surface energy.", "The records give the forms so found, but a film with no such start may have missed as much.", "In PBEsol, Quantum ESPRESSO's energies for each area differ from VASP's by 1.1% on average, in 82 of our bare films.", "On average over the 348 of our bare HfO2 films that had both, one-shot HSE06 differs from self-consistent HSE06 by 0.3% in the energy for each area, +0.05 eV (+0.6%) in the ionisation energy and +0.13 eV (+2.5%) in the gap.", "Another code, our DFT code, with its own PAW files, puts the polar, antipolar and tetragonal crystals' r²SCAN+rVV10 energies over the monoclinic's within 2.1 meV per cation of VASP's, and within 3.5%."], "thickness_at_the_crystal's_density_nm": 1.41, "r²SCAN+rVV10_phase": "Of the 112 bonds that its middle has as cut, it has broken 0, and it has made 0 new. As vectors they lie 0.05 Å from the crystal's. The coordination there is 6.7. So it keeps its phase.", "energies": {"about": "The film's energy over that of its crystal, for the area of its two faces, so it's their mean.", "surface_energy_J_per_m2": {"r²SCAN+rVV10": 1.73, "r²SCAN": 1.487, "PBEsol": 1.401, "LDA": 1.644, "one-shot HSE06": 1.35, "spread_as_percent_of_the_main_value": 22}, "the_compound's_usual_phase": "monoclinic (P2₁/c)", "the_film's_energy_over_that_phase's_crystal_meV_per_cation": {"r²SCAN+rVV10": 524.6, "r²SCAN": 450.9, "PBEsol": 425.0, "LDA": 498.7, "one-shot HSE06": 409.6}}, "r²SCAN+rVV10_stress": {"about": "The film's stress beyond its crystal's, as the mean of its two faces. It's positive where a face would shrink, and x is along the cell's first axis.", "surface_stress_N_per_m": {"xx": 4.85, "yy": 2.1, "xy": -1.45}}, "levels_eV": {"the_top's_vacuum_over_the_bottom's": {"r²SCAN+rVV10": 0.0, "r²SCAN": 0.0, "PBEsol": 0.0, "LDA": 0.0}, "about_the_edges": "Against the vacuum beside each face. The film's own edges are its last filled and first empty levels, wherever in the film they lie. The crystal's edges are those of the bulk, placed by the mean potential at the middle layers' cations, so they leave out surface states and confinement.", "the_film's_own_edges": {"r²SCAN+rVV10": {"top": {"ionisation_energy": 7.18, "electron_affinity": 2.63}, "bottom": {"ionisation_energy": 7.18, "electron_affinity": 2.63}, "gap": 4.55}, "one-shot HSE06": {"top": {"ionisation_energy": 7.93, "electron_affinity": 2.16}, "bottom": {"ionisation_energy": 7.93, "electron_affinity": 2.17}, "gap": 5.76}}, "the_crystal's_edges": {"r²SCAN+rVV10": {"top": {"ionisation_energy": 7.36, "electron_affinity": 2.81}, "bottom": {"ionisation_energy": 7.36, "electron_affinity": 2.81}, "gap": 4.56}, "one-shot HSE06": {"top": {"ionisation_energy": 8.1, "electron_affinity": 2.34}, "bottom": {"ionisation_energy": 8.1, "electron_affinity": 2.35}, "gap": 5.75}}}, "r²SCAN+rVV10_structure": {"about": "Coordinations are Hoppe's effective ones, with their weighted bond lengths. An anion's charge is Bader's, with its hydrogens'. A face's anions are those down to 1.2 Å under its outer layer of cations.", "space_group_within_0.05_A": "P-1", "its_cut_leaves_two_like_faces": true, "the_crystal": {"coordination": 6.8, "bond_A": 2.125, "bader_charge_e": 2.65, "anions": ["8 O on 3 cations at 2.08 Å, -1.30 e", "8 O on 4 cations at 2.19 Å, -1.35 e"]}, "layers_of_cations_from_the_top": {"coordination": [5.6, 6.7, 6.7, 6.7, 5.6], "bond_A": [2.1, 2.122, 2.123, 2.122, 2.1], "bader_charge_e": [2.62, 2.65, 2.65, 2.65, 2.62]}, "spacings_between_them_A": [2.803, 2.816, 2.816, 2.803], "their_changes_from_the_crystal's_percent": [-0.3, 0.2, 0.2, -0.3], "each_face's_anions_and_any_foreign_ones_inside": {"top": ["4 O on 2 cations at 1.99 Å, -1.26 e", "8 O on 3 cations at 2.14 Å, -1.33 e", "4 O on 4 cations at 2.20 Å, -1.34 e"], "bottom": ["4 O on 2 cations at 1.99 Å, -1.26 e", "8 O on 3 cations at 2.14 Å, -1.33 e", "4 O on 4 cations at 2.20 Å, -1.34 e"]}, "cell_A": [[14.524, 0.0, 0.0], [-3.105, 6.691, 0.0], [0.0, 0.0, 27.4]], "fractional_positions": {"O": "0.1658 0.2470 0.7454; 0.6658 0.2470 0.7454; 0.9888 0.3501 0.7359; 0.4888 0.3501 0.7359; 0.2647 0.9718 0.7331; 0.7647 0.9718 0.7331; 0.9771 0.8461 0.7264; 0.4771 0.8461 0.7264; 0.0913 0.6745 0.6869; 0.5913 0.6745 0.6869; 0.2904 0.5408 0.6851; 0.7904 0.5408 0.6851; 0.0583 0.1635 0.6680; 0.5583 0.1635 0.6680; 0.8795 0.2679 0.6629; 0.3795 0.2679 0.6629; 0.3531 0.9109 0.6441; 0.8531 0.9109 0.6441; 0.1748 0.0103 0.6368; 0.6748 0.0103 0.6368; 0.9488 0.6475 0.6287; 0.4488 0.6475 0.6287; 0.1503 0.4974 0.6218; 0.6503 0.4974 0.6218; 0.2684 0.3346 0.5836; 0.7684 0.3346 0.5836; 0.9689 0.1793 0.5763; 0.4689 0.1793 0.5763; 0.2419 0.8231 0.5695; 0.7419 0.8231 0.5695; 0.5694 0.9259 0.5600; 0.0694 0.9259 0.5600; 0.0285 0.5619 0.5433; 0.5285 0.5619 0.5433; 0.8569 0.6696 0.5348; 0.3569 0.6696 0.5348; 0.1305 0.3172 0.5245; 0.6305 0.3172 0.5245; 0.3299 0.1598 0.5186; 0.8299 0.1598 0.5186; 0.4511 0.9929 0.4814; 0.9511 0.9929 0.4814; 0.6505 0.8356 0.4755; 0.1505 0.8356 0.4755; 0.4241 0.4831 0.4652; 0.9241 0.4831 0.4652; 0.2524 0.5909 0.4567; 0.7524 0.5909 0.4567; 0.2115 0.2268 0.4400; 0.7115 0.2268 0.4400; 0.5391 0.3296 0.4306; 0.0391 0.3296 0.4306; 0.3121 0.9734 0.4237; 0.8121 0.9734 0.4237; 0.5126 0.8181 0.4164; 0.0126 0.8181 0.4164; 0.1307 0.6553 0.3782; 0.6307 0.6553 0.3782; 0.8321 0.5051 0.3713; 0.3321 0.5051 0.3713; 0.1062 0.1424 0.3632; 0.6062 0.1424 0.3632; 0.9280 0.2418 0.3559; 0.4280 0.2418 0.3559; 0.4014 0.8847 0.3372; 0.9014 0.8847 0.3372; 0.2227 0.9891 0.3320; 0.7227 0.9891 0.3320; 0.9906 0.6119 0.3149; 0.4906 0.6119 0.3149; 0.1896 0.4781 0.3131; 0.6896 0.4781 0.3131; 0.8039 0.3065 0.2736; 0.3039 0.3065 0.2736; 0.5163 0.1806 0.2669; 0.0163 0.1806 0.2669; 0.7923 0.8025 0.2641; 0.2923 0.8025 0.2641; 0.6152 0.9055 0.2546; 0.1152 0.9055 0.2546", "Hf": "0.1354 0.9938 0.7108; 0.6354 0.9938 0.7108; 0.9037 0.0558 0.7085; 0.4037 0.0558 0.7085; 0.1346 0.4293 0.7019; 0.6346 0.4293 0.7019; 0.9321 0.5431 0.6991; 0.4321 0.5431 0.6991; 0.8097 0.6440 0.6103; 0.3097 0.6440 0.6103; 0.0944 0.7166 0.6058; 0.5944 0.7166 0.6058; 0.8261 0.1189 0.5997; 0.3261 0.1189 0.5997; 0.1068 0.1877 0.5953; 0.6068 0.1877 0.5953; 0.4914 0.3045 0.5051; 0.9914 0.3045 0.5051; 0.2746 0.3794 0.5028; 0.7746 0.3794 0.5028; 0.0064 0.7733 0.4972; 0.5064 0.7733 0.4972; 0.7896 0.8483 0.4949; 0.2896 0.8483 0.4949; 0.1742 0.9651 0.4047; 0.6742 0.9651 0.4047; 0.4549 0.0338 0.4003; 0.9549 0.0338 0.4003; 0.1866 0.4361 0.3942; 0.6866 0.4361 0.3942; 0.9712 0.5087 0.3897; 0.4712 0.5087 0.3897; 0.8488 0.6095 0.3009; 0.3488 0.6095 0.3009; 0.1464 0.7233 0.2981; 0.6464 0.7233 0.2981; 0.8773 0.0968 0.2915; 0.3773 0.0968 0.2915; 0.1456 0.1587 0.2892; 0.6456 0.1587 0.2892"}}, "run_times": ["a crystal's r²SCAN+rVV10 relaxation in VASP, with steps from PET-MAD (12 atoms): 473 s on 16 vCPUs (AMD EPYC).", "a search of the faces with the learned potential PET-MAD, 4 runs (60 to 120 atoms): 140 to 846 s each on 16 vCPUs (AMD EPYC, Intel Xeon).", "a film's r²SCAN+rVV10 relaxation in VASP, with steps from PET-MAD (60 atoms): 1,004 s on 16 vCPUs (AMD EPYC).", "a film's r²SCAN+rVV10 relaxation in VASP, with steps from PET-MAD (120 atoms): 1,399 s on 32 vCPUs (AMD EPYC).", "relaxations with the learned potential PET-MAD (60 atoms): 54 s on 8 vCPUs (AMD EPYC).", "a film's single points in VASP, in r²SCAN+rVV10, r²SCAN, PBEsol and the LDA, with Bader's charges by critic2 (120 atoms): 4,327 s on 32 vCPUs (Intel Xeon).", "a film's one-shot HSE06 single point in VASP, after one in r²SCAN+rVV10 (120 atoms): 2,220 s on 32 vCPUs (AMD EPYC).", "a crystal's single points in VASP, in r²SCAN+rVV10, r²SCAN, PBEsol and the LDA, with Bader's charges by critic2 (24 atoms): 311 s on 8 vCPUs (Intel Xeon).", "a crystal's one-shot HSE06 single point in VASP, after one in r²SCAN+rVV10 (24 atoms): 481 s on 16 vCPUs (AMD EPYC).", "a crystal's single points in VASP, in r²SCAN+rVV10, r²SCAN, PBEsol and the LDA, with Bader's charges by critic2 (12 atoms): 176 s on 16 vCPUs (AMD EPYC).", "a crystal's one-shot HSE06 single point in VASP, after one in r²SCAN+rVV10 (12 atoms): 135 s on 8 vCPUs (AMD EPYC)."]}